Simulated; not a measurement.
{"formula": "CrZn5", "space_group": "P-62m", "property": "magnetocrystalline anisotropy and orbital moments", "method": {"name": "r²SCAN with spin–orbit coupling, in the projected form, by second variation, summed by tetrahedra", "program": "dft", "known_error": "On 20 ferromagnetic metals in our tests, given their measured structures and orders, it had the measured easy direction for 16 and the anisotropy constant within a factor of two for 10, but another order can reverse its sign. r²SCAN has no unique form for spins that can tilt. On 60 random magnets with small cells, in the DFT code but with smearing, older PAW data and coarser k-meshes, the spin–orbit part in its multicollinear form, which we trust less, differed from the projected form's by a median of 21%, and had the other sign for 6. In the projected form, second variation came within 10% of self-consistent runs for 56 of the 58 of those that had both."}, "notes": ["The anisotropy is for 0 K, and includes the dipolar energy. We haven't tested the orbital moments against measurements.", "The remaining notes are on the crystal's structure and ground state.", "r²SCAN puts the magnetic metals Cr, Fe and Co too low in energy beside many of their compounds, so one that has been made can seem unstable, most of all where that element is among its competing phases.", "r²SCAN can give a metal moments that are too large, or that the real one lacks, and can choose the wrong order."], "caution": "Some of these results are doubtful; see the notes after them.", "structure": {"cell": {"a": 4.797, "c": 4.317}, "sites": [["Cr", "1a", 0, 0, 0], ["Zn", "2c", "1/3", "2/3", 0], ["Zn", "3g", 0.3486, 0, 0.5]], "relaxed_in": "r²SCAN", "starting_structure": "a calculated one from the Alexandria database"}, "values": {"anisotropy_constant_MJ_per_m3": 0.0098, "anisotropy_energy_meV_per_magnetic_atom": 0.0052, "easy_axis": "c", "direction_is_clear_of_the_k_point_error": false, "spin_magnetisation_T": 0.56, "orbital_moments_μB": {"spins along c": {"Cr": -0.013}, "spins along a": {"Cr": -0.014}}}, "ground_state": {"method": "r²SCAN", "program": "dft", "energy_above_hull_meV_per_atom": 62, "magnetic_order": "ferromagnetic"}, "notes_on_the_results": {"notes": ["Spin–orbit coupling is added to the collinear state by second variation. In r²SCAN the spin moments within atomic spheres are Cr 3.67 μB.", "The easy axis comes out as c. Spins at right angles to it, along a, cost 0.0052 meV per magnetic atom more, so K = 0.0098 MJ/m³, to within about 0.0148 from the k-points and how they are summed. K is too near its error, so which direction is easier isn't settled.", "In meV per magnetic atom, the energy along a less that along c is made of +0.0003 from spin–orbit coupling in second variation with smearing, +0.0013 from removing the smearing and +0.0037 from the dipolar fields between the atoms (without a sample's shape). Half the change in each element's spin–orbit energy is Cr −0.0046, Zn +0.0051. That splits what two elements cause together equally between them, and would add up to the first part if second order were exact. The shares leave out what removing the smearing adds, so they are at best a rough guide to which element causes the anisotropy.", "Orbital moments are means over a site's atoms, projected on orthogonalised (Löwdin) atomic orbitals, in second variation, and positive where parallel to the atom's spin.", "The anisotropy field 2|K|/M would be 0.044 T and the hardness 0.20, but no field, magnetic hardness or energy product is given as a value, since K's sign isn't settled.", "The elements' parts nearly cancel, so second variation may be far off a self-consistent result.", "The dipolar part is summed over the spin density of the run without spin–orbit coupling. It leaves out each atom's field on itself, taking an atom to be all the points that lie nearest to it. With touching spheres as the atoms, it would be +0.0029 meV per magnetic atom, in place of +0.0037.", "In its projected form, r²SCAN sees the spin density only along the direction that is being tested, so a tilt of the spins away from that direction has no exchange field.", "By the DFT code's own check, second variation's spin–orbit part may be off even in sign, through terms of higher order in the coupling or too coarse a k-mesh.", "The finest k-mesh has 4,608 points. The directions' energies are summed on it by tetrahedra, which have no smearing but converge more slowly with the k-mesh. The density, the spin and orbital moments and the elements' shares have a Gaussian smearing of 0.1 eV. The PAW data and the cutoff, of 528 eV, are the defaults of the DFT code.", "The remaining notes are on the crystal's structure and ground state.", "Another structure of this formula, one from Alexandria in space group Cmmm, lies 8 meV per atom below the crystal."]}, "run_times": {"this_property": ["r²SCAN single point (6 atoms, 576 k-points, spin-polarised): 10 s on 4 vCPUs (Intel Xeon).", "NumPy and SciPy, dipolar sum over the spin density: 2 s on 4 vCPUs (Intel Xeon).", "r²SCAN single point with force-theorem magnetic anisotropy, continued from the converged state (6 atoms, 576 k-points, 4,608-point k-mesh for the non-self-consistent bands, spin-polarised): 98 s on 4 vCPUs (Intel Xeon).", "Together these used 7.3 vCPU-minutes."]}}